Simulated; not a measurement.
{"formula": "NiPd6Zn5", "space_group": "Cmmm", "property": "plasma frequency and Fermi velocity", "method": {"name": "r²SCAN", "program": "The DFT code and BoltzTraP2 26.3.1", "known_error": "In our tests on 28 metals, its plasma frequencies missed the measured ones by 13% in the median and were mostly too high, most of all in the magnets Fe and FeSn, at 1.7 and 2.6 times the measured."}, "notes": ["BoltzTraP2 interpolated the bands from 1961 irreducible k-points. The sums over the Fermi surface are at 300 K, without spin–orbit coupling. The plasma frequency is Drude's, unscreened. All electrons are taken to have one mean free path λ, which isn't calculated. Correlations that make electrons heavier are left out.", "These are the figures of the magnetic order that is given, and can change much with that order.", "The remaining notes are on the crystal's structure and ground state.", "r²SCAN can give a metal moments that are too large, or that the real one lacks, and can choose the wrong order."], "values": {"plasma_frequency_eV": 4.03, "rms_fermi_velocity_1e5_m_per_s": 5.35, "resistivity_times_mean_free_path_1e-16_ohm_m2": 18.2, "lowest_plasma_frequency_eV": 2.89, "highest_plasma_frequency_eV": 5.16, "resistivity_times_mean_free_path_along_best_axis_1e-16_ohm_m2": 12.2, "resistivity_times_mean_free_path_along_worst_axis_1e-16_ohm_m2": 31.0}, "structure": {"cell": {"a": 4.085, "b": 12.261, "c": 6.586}, "sites": [["Ni", "2a", 0, 0, 0], ["Pd", "4l", 0, 0.5, 0.2534], ["Pd", "8n", 0, 0.1671, 0.2481], ["Zn", "2d", 0, 0, 0.5], ["Zn", "4i", 0, 0.3394, 0], ["Zn", "4j", 0, 0.3334, 0.5]], "relaxed_in": "r²SCAN", "starting_structure": "a calculated one from the Alexandria database"}, "ground_state": {"method": "r²SCAN", "program": "dft", "energy_above_hull_meV_per_atom": 18, "magnetic_order": "antiferromagnetic"}, "notes_on_the_results": {"notes": ["The plasma frequency is 5.16 eV along c, 3.71 along a and 2.89 along b, with a root mean square of 4.03. On their own k-mesh, these sums have 0.30 states per eV and atom at the Fermi level.", "The resistivity times λ is 12.2 × 10⁻¹⁶ Ω m² along c, 19.7 along a and 31.0 along b, with a harmonic mean of 18.2."]}, "run_times": {"this_property": ["r²SCAN single point with band energies, 21 runs (24 atoms, 288 k-points, spin-polarised): from 71 s (bands at 160 k-points) to 3.9 min (bands at 280 k-points) on 16 vCPUs (AMD EPYC), summing to 47 min.", "BoltzTraP2, band interpolation and Boltzmann transport, 5 runs (24 atoms): from 6 s (16 bands, 44 irreducible k-points) to 42 s (20 bands, 1,961 irreducible k-points) on 4 vCPUs (AMD EPYC), summing to 83 s.", "Together these used 13 vCPU-hours."]}}